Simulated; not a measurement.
{"formula": "NiIr2", "space_group": "P-3m1", "property": "magnetic ordering temperature, exchange couplings and magnons", "method": {"name": "r²SCAN linear response, with a classical Monte Carlo", "program": "The DFT code and UppASD 6.0.2"}, "notes": ["The spins are turned slightly, with all the electrons free to relax, and the energy is mapped on E = −Σ J e·e over pairs of unit vectors, so a positive J favours parallel spins.", "The Curie–Weiss temperature is much rougher than an ordering temperature, and can have the wrong sign where couplings compete.", "A coupling's neighbours are the number of such pairs that an atom of its first site has, on average.", "The values leave out spin–orbit coupling.", "The remaining notes are on the crystal's structure and ground state.", "r²SCAN can give a metal moments that are too large, or that the real one lacks, and can choose the wrong order."], "caution": "Some of these results are doubtful; see the notes after them.", "structure": {"cell": {"a": 2.68, "c": 6.362}, "sites": [["Ni", "1a", 0, 0, 0], ["Ir", "2d", "1/3", "2/3", 0.3243]], "relaxed_in": "r²SCAN", "starting_structure": "a calculated one from the Alexandria database"}, "values": {"neel_temperature_K": 183, "mean_field_temperature_K": 238, "curie_weiss_temperature_K": 158, "model_keeps_the_order": true, "magnon_bandwidth_meV": 302, "fastest_magnon_speed_km_per_s": null, "mean_spins_with_what_they_induce_μB": {"Ni": 0.71}, "chief_couplings": [{"pair": "Ni–Ni", "distance_Å": 2.68, "neighbours": 6, "spins": "parallel", "J_meV": 8.7}, {"pair": "Ni–Ni", "distance_Å": 4.64, "neighbours": 6, "spins": "parallel", "J_meV": -2.2}, {"pair": "Ni–Ni", "distance_Å": 5.36, "neighbours": 6, "spins": "parallel", "J_meV": 2.4}, {"pair": "Ni–Ni", "distance_Å": 6.36, "neighbours": 2, "spins": "opposed", "J_meV": 1.3}, {"pair": "Ni–Ni", "distance_Å": 7.09, "neighbours": 12, "spins": "parallel", "J_meV": -0.41}, {"pair": "Ni–Ni", "distance_Å": 7.88, "neighbours": 6, "spins": "opposed", "J_meV": -0.6}, {"pair": "Ni–Ni", "distance_Å": 7.88, "neighbours": 6, "spins": "opposed", "J_meV": 0.4}, {"pair": "Ni–Ni", "distance_Å": 9.53, "neighbours": 12, "spins": "opposed", "J_meV": -0.8}, {"pair": "Ni–Ni", "distance_Å": 9.53, "neighbours": 12, "spins": "opposed", "J_meV": 0.0}]}, "ground_state": {"method": "r²SCAN", "program": "dft", "energy_above_hull_meV_per_atom": 43, "magnetic_order": "antiferromagnetic", "kind_of_order_is_decided_in_this_method": false}, "notes_on_the_results": {"notes": ["In this calculation it is a metal. The moment on Ir (0.11 μB) counts as induced, and not as a spin. Induced moments are by Hirshfeld's partitioning.", "All of one atom's couplings add up to: Ni +61.4 meV. In such a sum each counts as positive where it favours this order. The model fades them out between 12 and 24 Å, and each sum is of the faded ones, though the chief couplings are given whole. In the model, parallel spins lie 10 meV per spin above this order, with the structure held.", "In the model this order is stable against every small turn, so no spiral, canting or other order lies lower.", "Moments this small change their size as they turn, which the model leaves out, so the temperatures may be wrong by a factor of two or more. Couplings that oppose this order cancel 38% of those that favour it. The Monte Carlo's figure is sensitive to errors in that share.", "The magnons are from linear spin-wave theory without anisotropy. The long waves' speed in the slowest direction couldn't be settled. The higher magnons would be broadened by the electrons' spin flips. The model holds these small moments at a fixed size, so its magnons may be far off.", "The response is on a k-mesh of 1,296 points, with a smearing of 0.1 eV.", "A metal's distant couplings converge slowly. In our test on 142 metals of up to 16 atoms, by the force theorem, a k-mesh 1.5 times as fine, with the couplings faded out by 36 Å, changed the mean-field temperature by a median 1%. It changed those stiffnesses and magnon speeds that we would give as values by a median 3%, and one in ten by over 14%, and it reversed the order's stability against small turns in 9 of the metals.", "With all its spins parallel, the crystal lies 3.3 meV per spin above this order in r²SCAN, which is far less than in the model. The long magnons' speed rests on that energy, so the model's, 33 km/s, isn't given as a value.", "The remaining notes are on the crystal's structure and ground state.", "Another structure of this formula, one from Alexandria in space group Immm, lies 36 meV per atom below the crystal.", "The magnetic order is undecided, since the lowest states are too close to rank with confidence."]}, "run_times": {"this_property": ["r²SCAN single point (6 atoms, 225 k-points, spin-polarised, light settings): 8 s on 4 vCPUs (AMD EPYC).", "r²SCAN single point with exchange couplings (6 atoms, 1,296 k-points, spin-polarised): 9.9 min on 8 vCPUs (Intel Xeon).", "UppASD, classical Heisenberg Monte Carlo temperature scan with the model's ground state and spin waves (2 spins and 1,464 couplings per cell, supercells of some thousands of spins): 8.3 min on 4 vCPUs (AMD EPYC).", "Together these used 1.9 vCPU-hours."]}}